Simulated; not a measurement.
{"formula": "AgCu2IrCl8", "space_group": "P-1", "property": "Bader charges", "method": {"name": "r²SCAN+U (U = 3 eV on Cu), with Bader's analysis of the density", "program": "our DFT code", "known_error": "In our tests on over 100 crystals, our DFT code's and VASP's mean charges of an element differed by 0.01 e in the median, and by about 0.3 e at most, in perchlorates, where our DFT code's match a calculation with all the electrons."}, "notes": ["Sites are numbered by element in the order of the structure's list, and are given only where an element's atoms differ by 0.05 e or more.", "A Bader charge is not an oxidation state: in a salt it's usually smaller, and in an alloy it also counts how the atoms share the space.", "Our own script averages the atoms' charges, and gives any maximum of the density on a bond between two like atoms of a non-metal or metalloid to those atoms.", "Electrons between the atoms, as in an electride, count as an atom's unless the density has a maximum there.", "The values leave out spin–orbit coupling.", "The remaining notes are on the crystal's structure and ground state.", "r²SCAN+U can choose the wrong magnetic order, or give one to a crystal that really has none."], "caution": "The crystal's structure or ground state is in some doubt; see the notes after the results.", "values": {"mean_charges_e": {"Ag": 0.78, "Cu": 0.76, "Ir": 1.18, "Cl": -0.44}, "charges_of_unlike_sites_e": {"Cl1": -0.38, "Cl2": -0.46, "Cl3": -0.41, "Cl4": -0.5}, "mean_basin_volumes_Å3": {"Ag": 18.6, "Cu": 13.8, "Ir": 14.2, "Cl": 26.4}}, "structure": {"cell": {"a": 6.054, "b": 6.465, "c": 7.798, "alpha": 67.99, "beta": 85.78, "gamma": 74.18}, "sites": [["Ag", "1a", 0, 0, 0], ["Cu", "2i", 0.4563, 0.3273, 0.1963], ["Ir", "1b", 0, 0, 0.5], ["Cl", "2i", 0.0962, 0.1976, 0.6657], ["Cl", "2i", 0.0929, 0.2632, 0.2214], ["Cl", "2i", 0.3743, 0.7661, 0.53], ["Cl", "2i", 0.3959, 0.7364, 0.0615]], "relaxed_in": "r²SCAN+U (U = 3 eV on Cu)", "starting_structure": "a calculated one from the Alexandria database"}, "ground_state": {"method": "r²SCAN+U", "program": "our DFT code", "energy_above_hull_meV_per_atom": 49, "magnetic_order": "antiferromagnetic", "kind_of_order_is_decided_in_this_method": false}, "notes_on_the_results": {"notes": ["The remaining notes are on the crystal's structure and ground state.", "The magnetic order is undecided, since the lowest states are too close to rank with confidence.", "The crystal comes out as a metal with its U, which suits insulators: a U favours moments, and an order of charges or orbitals that would open a gap can be missed.", "Spin–orbit coupling takes the ground state's largest spin moment from 0.23 to 0.14 μB."]}, "run_times": {"this_property": ["Our DFT code, r²SCAN+U single point with Bader charges (24 atoms, 189 k-points, spin-polarised): 8.5 min on 16 vCPUs (Intel Xeon)."]}}